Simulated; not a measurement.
{"formula": "RbBS3", "space_group": "P2_1/c", "property": "point defect", "of": {"defect": "S vacancy", "site": ["S", "4e", 0.31, 0.5972, 0.348]}, "method": {"name": "r²SCAN supercell at one k-point, searched from several starting structures in PBEsol, corrected for its size, and set against HSE06's band edges", "program": "VASP 6.6.1, with our DFT code for the band edges and the permittivity, and pydefect 0.10.1 for the correction", "known_error": "Seven anion vacancies' levels were 0.6 eV from measured ones on average; formation energies were 0.5 eV off for Schottky and Frenkel pairs, nearly all in halides, and a like calculation of neutral oxygen vacancies was 0.8 eV off."}, "notes": ["The remaining notes are on the crystal's structure and ground state.", "The gap in r²SCAN is typically 20 to 30% too narrow, by our tests."], "caution": "Some of these results are doubtful; see the notes after them.", "structure": {"cell": {"a": 7.128, "b": 11.925, "c": 5.83, "beta": 105.04}, "sites": [["Rb", "4e", 0.2412, 0.0802, 0.2976], ["B", "4e", 0.2084, 0.7317, 0.1839], ["S", "4e", 0.0557, 0.6962, 0.8731], ["S", "4e", 0.31, 0.5972, 0.348], ["S", "4e", 0.4337, 0.6772, 0.6689]], "relaxed_in": "r²SCAN", "starting_structure": "a measured one from the Crystallography Open Database"}, "values": {"host_band_gap_eV": 3.47, "stable_charges": [0], "further_charges_may_be_stable": true, "transition_levels": [], "formation_energy_with_fermi_level_at_valence_band_top_eV": {"0": 0.41}, "formation_energy_with_fermi_level_in_mid_gap_eV": 0.41, "growth_for_these_energies": {"favours_the_defect": "most", "chemical_potentials_from_elements_at_0_K_eV": {"S": -0.12}, "in_equilibrium_with": ["solid RbBS₂ from the Materials Project"]}, "opposite_growth": {"chemical_potentials_from_elements_at_0_K_eV": {"S": -0.1}, "in_equilibrium_with": ["solid Rb₂B₂S₇ (structure by analogy)"], "adds_to_formation_energy_eV": 0.02}}, "ground_state": {"method": "r²SCAN", "program": "our DFT code", "energy_above_hull_meV_per_atom": 0, "magnetic_order": "none"}, "notes_on_the_results": {"notes": ["Charges from +2 to −2 were calculated, in a supercell of 60 atoms whose images lie 10.3 Å apart. There, at one mean-value k-point, away from Γ, VASP relaxed 16 defect structures with PBEsol, and then, with r²SCAN, the best at each charge that the defect held. A relaxation stops, often at its first step in the second functional, once it is predicted to gain under 4 meV more in the first or 8 meV in the second, and that gain is counted. One that runs out of steps may have up to 50 meV left. The size correction (after Kumagai and Oba) uses a static permittivity of 5.9 to 9.0 by axis. Of three sites it is on the one that is lowest at a charge of 0, by 0.00 and 2.72 eV in PBEsol. Its other charges were started only there, and on another site its levels may differ.", "Aligned by the mean electrostatic potential, HSE06's valence-band top lies 0.46 eV below r²SCAN's, and its conduction-band bottom 0.32 eV above r²SCAN's, whose gap is 2.69 eV with the supercell's settings. Unless it is said below, a deep level stays put while those edges move, so its depth changes by that edge's shift.", "At a charge of 0, one S atom nearby moves 1.1 Å, to lie between two empty sites, and then has 2 B at 1.94 Å. At a charge of −2, one S atom nearby moves 1.2 Å, to lie between two empty sites, and then has 2 B at 1.94 Å, while one other S atom moves 0.9 Å towards the site.", "The following capture's numbers are only for information, and aren't settled, since the energy of one of its two charges isn't. At a charge of −2 the defect can capture a hole from the valence-band top, which frees 2.40 eV. The atoms then move, by 5.6 amu^½ Å in mass-weighted distance, and give 0.82 eV to phonons, so the emission peaks at 1.58 eV. Of that relaxation, 0.16 eV is the correction for the cell's size, mostly for the ions' polarisation beyond it. The motion and its forces are only those within the cell. By the forces that set off that motion, the phonons' mean energy is 30 meV, and so the Huang–Rhys factor is 27. That makes the band 0.37 eV wide at half its height in the cold, and 0.51 eV at 300 K. The two states' parabolas cross 0.76 eV up, which is the classical barrier to capture without light. Any error in HSE06's gap passes into these energies. This capture is at the level (−1/−2), 2.40 eV above the valence-band top and 1.07 eV below the conduction-band bottom. That isn't among the levels above, since the state at a charge of −1 misses being stable by 0.00 eV where it comes nearest. In that state, with one unpaired electron and 85% of the atoms' spin on two S, one S atom nearby moves 1.2 Å, to lie between two empty sites, and then has 2 B at 1.94 Å.", "At a charge of −2, but for the move of the conduction-band bottom to HSE06's, electrons are bound hardly more deeply than in the perfect crystal, if at all, and may lie on the host. So that charge isn't counted. Whether a charge more negative than 0 is stable isn't known, since that turns on an energy that this method can't give.", "These numbers aren't settled, and are only for information. With the Fermi level at the valence-band top, the formation energy came out at 2.81 eV at a charge of −1 and 5.21 eV at −2. Counted from the valence-band top, the runs put the level (0/−2) at 2.40 eV.", "Only the nearest neighbours are listed, so longer bonds may be left out. HSE06 often makes so wide a gap too narrow, by a few tenths of an eV or, in the widest, by over 2 eV, so levels may lie further from one edge or both than is given, and one just inside the true gap may be missed. The edges' error also passes into the formation energies of charged states, and of those with a shallow or localised carrier."]}, "run_times": {"this_property": ["Our DFT code, r²SCAN single point (20 atoms, 24 k-points): 10 s on 4 vCPUs (Intel Xeon).", "Our DFT code, HSE06 single point with band energies (20 atoms, 24 k-points, bands at 4 k-points): 93 s on 32 vCPUs (AMD EPYC).", "Our DFT code, r²SCAN single point with band energies (20 atoms, 40 k-points, bands at 4 k-points): 23 s on 4 vCPUs (AMD EPYC).", "Our DFT code, r²SCAN DFPT Γ-point phonons, permittivity and Born charges with their ground state (20 atoms, 40 k-points, further k-points of its own for the field's response): 43 s on 16 vCPUs (AMD EPYC).", "pydefect, finite-size charge corrections, 15 runs: 2 to 4 s each on 4 vCPUs (AMD EPYC), summing to 47 s.", "Its runs, timed or not, include those on the perfect crystal, and any on an element, but not those behind its hull of competing phases."]}}